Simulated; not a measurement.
{"formula": "SrGaO(BO3)", "space_group": "Pccn", "property": "band gap", "method": {"name": "HSE06, without phonons or spin–orbit coupling, but for the values that name the coupling", "program": "dft"}, "values": {"band_gap_eV": 5.73, "gap_type": "direct", "valence_top_at": "Γ", "conduction_bottom_at": "Γ", "least_direct_gap_eV": 5.73, "band_gap_with_spin_orbit_eV": 5.73}, "structure": {"cell": {"a": 8.943, "b": 15.324, "c": 5.809}, "sites": [["Sr", "8e", 0.1171, 0.1489, 0.1121], ["Ga", "8e", 0.2387, 0.5512, 0.1292], ["B", "8e", 0.019, 0.6437, 0.8671], ["O", "8e", 0.0708, 0.6177, 0.0818], ["O", "8e", 0.0969, 0.6236, 0.6676], ["O", "8e", 0.1113, 0.1893, 0.6484], ["O", "8e", 0.2259, 0.0196, 0.8812]], "relaxed_in": "r²SCAN", "starting_structure": "a measured one from the Crystallography Open Database"}, "ground_state": {"method": "r²SCAN", "program": "dft", "energy_above_hull_meV_per_atom": 0, "band_gap_eV": 4.58, "magnetic_order": "none"}, "notes_on_the_results": {"notes": ["Spin–orbit coupling doesn't change the gap in r²SCAN on this structure, and so is taken not to change HSE06's."], "on_the_method": {"known_error": "In our tests on crystals other than halides to which it gave 4 to 6 eV, HSE06 missed 14 measured band gaps by 0.4 eV on average, nearly always too narrow, and 28 edges of absorption by as much, either way."}}, "run_times": {"this_property": ["HSE06 single point with band energies (56 atoms, 8 k-points, bands at 4 k-points): 2.6 min on 32 vCPUs (Intel Xeon).", "r²SCAN+SOC single point with band energies (56 atoms, 12 k-points, with a search for the band edges over many further k-points): 61 s on 16 vCPUs (AMD EPYC).", "Together these used 98 vCPU-minutes.", "Of these, the runs added for a study of the band edges with spin–orbit coupling (methods run: r²SCAN+SOC) used 16 vCPU-minutes.", "A calculation may also rest on runs that weren't added for it."]}}